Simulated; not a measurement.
{"formula": "Ca2IrPd3As4", "space_group": "P-4m2", "property": "Mössbauer parameters", "of": {"nucleus": "193Ir"}, "method": {"name": "r²SCAN", "program": "dft", "known_error": "These runs use's own PAW data, which differ from the ground state's."}, "notes": ["Spin–orbit coupling is left out, which can move the gradients at and beside Ir. In our tests it moved some heavy elements' by next to nothing, and Bi's in Bi₂Se₃ by over half."], "structure": {"cell": {"a": 4.289, "c": 10.221}, "sites": [["Ca", "2g", 0, 0.5, 0.2509], ["Ir", "1a", 0, 0, 0], ["Pd", "1b", 0.5, 0.5, 0], ["Pd", "2g", 0, 0.5, 0.6333], ["As", "1c", 0.5, 0.5, 0.5], ["As", "1d", 0, 0, 0.5], ["As", "2g", 0, 0.5, 0.8703]], "relaxed_in": "r²SCAN", "starting_structure": "a calculated one from the Alexandria database"}, "values": {"sites": {"Ir": {"isomer_shift_mm_per_s": -0.8, "quadrupole_splitting_mm_per_s": -1.68, "Vzz_1e21_V_per_m2": -10.9, "asymmetry": 0, "Vzz_axis": "along c"}}}, "ground_state": {"method": "r²SCAN", "program": "dft", "energy_above_hull_meV_per_atom": 117, "magnetic_order": "none"}, "notes_on_the_results": {"notes": ["The parameters are for atoms at rest. Velocities are for the γ ray of 73 keV. The splitting has the sign of eQVzz, for the ground level's tabulated quadrupole moment Q of +751 mb (Stone, IAEA, INDC(NDS)-0833, 2021).", "By Löwdin's projections in the DFT code, Ir's d orbitals hold 8.15 electrons, and dxy + dx²−y² − (dxz + dyz)/2 − dz² is −0.18, with z along the axis of Vzz. These counts move charge from anions to cations, so they compare only between sites with like neighbours, and to about 0.03 electron. A positive imbalance makes Vzz more positive, but uneven p orbitals, which aren't counted, often outweigh it.", "The isomer shift is against Ir metal, from the density at the nucleus by a straight line that is fitted to the measured shifts of 7 sites. So few sites make the known error itself unsure, and five of them are complex ions, which we calculated in salts of our own choice."]}, "run_times": {"this_property": ["r²SCAN single point with electric field gradients (10 atoms, 2,250 k-points): 3.6 min on 4 vCPUs (Intel Xeon).", "r²SCAN single point with electric field gradients on a coarser k-mesh as a check (10 atoms, 968 k-points): 47 s on 4 vCPUs (Intel Xeon).", "r²SCAN single point (10 atoms, 486 k-points): 26 s on 4 vCPUs (AMD EPYC).", "Together these used 19 vCPU-minutes."]}}